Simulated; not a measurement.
{"formula": "La2MnIr2", "space_group": "Immm", "property": "relaxed structure and formation energy", "method": {"name": "r²SCAN", "program": "our DFT code", "known_error": "On magnetic metals in our tests, it missed measured formation enthalpies by 0.08 eV per atom and volumes by 2% on average. Its competing phases and elements may have used any of our builds. Put on one zero, their energies agreed within 0.13 meV per atom in nine of ten, but about one magnetic run in fifty ended in another state."}, "notes": ["A learned potential took the relaxation's first steps, and DFT finished it. No distortion of lower symmetry was looked for, except any that an order of spins or orbitals brings, so the crystal may be unstable against one.", "The values with spin–orbit coupling rest on a further run, with no atom moved and the spins started along c. All the others leave it out. In our tests on six compounds, our DFT code and VASP differed by 0.01 eV per atom on average in the coupling's effect on the formation energy.", "The hull is built from a list of measured and predicted phases of these elements, in the same method. Most of those were relaxed by a learned potential and then loosely by DFT, which in a few left the potential's cell as it was.", "In our tests the cohesive energies of 22 transition metals missed by 0.4 eV per atom on average, and a compound carries its elements' errors in proportion.", "The states at the Fermi level are averaged over about 0.1 eV.", "The formation energy is relative to double hcp La, antiferromagnetic δ-Mn (lower in r²SCAN than its usual form) and fcc Ir.", "Our list of phases has no other structure of this formula, so none was compared.", "r²SCAN can give a metal moments that are too large, or that the real one lacks, and can choose the wrong order."], "caution": "Some of these results are doubtful; see the notes after them.", "values": {"formation_energy_eV_per_atom": -0.661, "energy_above_hull_meV_per_atom": 4, "cohesive_energy_eV_per_atom": 5.73, "band_gap_eV": 0.0, "states_at_fermi_level_per_eV_per_atom": 0.69, "unenhanced_sommerfeld_coefficient_mJ_per_K2_per_mol_of_atoms": 1.63, "density_g_per_cm3": 10.7, "volume_Å3_per_atom": 22.25, "magnetic_order": "antiferromagnetic", "kind_of_order_is_decided_in_this_method": true, "net_moment_μB_per_formula_unit": 0.0, "formation_energy_with_spin_orbit_eV_per_atom": -0.648, "band_gap_with_spin_orbit_eV": 0.0, "states_at_fermi_level_with_spin_orbit_per_eV_per_atom": 0.68, "dimensions_of_bonding": 3, "is_polar": false, "nearest_neighbours_Å": {"Mn–Ir": 2.6, "La–Ir": 3.06}, "neighbours": {"La": "6 Ir (2 at 3.06 and 4 at 3.12 Å), 4 Mn (2 at 3.42 and 2 at 3.43 Å) and 5 La (1 at 3.46 and 4 at 3.76 Å)", "Mn": "4 Ir at 2.60 Å and 8 La (4 at 3.42 and 4 at 3.43 Å) [icosahedron]", "Ir": "2 Mn at 2.60 Å (111° apart), 2 Ir at 2.94 and 2.95 Å and 6 La (2 at 3.06 and 4 at 3.12 Å)"}, "lowest_mixture_of_other_formulas": [{"formula": "La4Ir3", "space_group": "I-43d", "share_of_atoms": 0.467, "formation_energy_eV_per_atom": -0.76, "structure_is_by_analogy": true}, {"formula": "LaIr", "space_group": "P6_3/mmc", "share_of_atoms": 0.267, "formation_energy_eV_per_atom": -0.8, "structure_is_from": "Alexandria"}, {"formula": "Mn3Ir", "space_group": "Pm-3m", "share_of_atoms": 0.267, "formation_energy_eV_per_atom": -0.363, "structure_is_by_analogy": true}], "energy_above_that_mixture_meV_per_atom": 4}, "structure": {"cell": {"a": 4.283, "b": 5.894, "c": 8.815}, "sites": [["La", "4i", 0, 0, 0.3037], ["Mn", "2b", 0, 0.5, 0.5], ["Ir", "4g", 0, 0.2505, 0]], "relaxed_in": "r²SCAN", "before_relaxation": {"source": "a calculated one from the Alexandria database", "space_group": "Immm", "cell": {"a": 4.231, "b": 5.862, "c": 8.946}, "sites": [["La", "4i", 0, 0, 0.3019], ["Mn", "2b", 0, 0.5, 0.5], ["Ir", "4g", 0, 0.2523, 0]]}}, "notes_on_the_results": {"notes": ["In its magnetic order, a distortion strains the crystal by up to 0.6% and shifts atoms by up to 0.02 Å, which is averaged out in the structure that is given."]}, "run_times": {"relaxation_and_ground_state": ["The learned potential PET-OMat, first guess at the structure, which DFT may not use (5 atoms): 11 s on 4 vCPUs (AMD EPYC).", "Our DFT code, r²SCAN single point, 5 runs (spin-polarised): from 9 s (5 atoms, 96 k-points) to 32 s (5 atoms, 864 k-points) on 4 vCPUs (AMD EPYC), summing to 92 s.", "Our DFT code, r²SCAN single point, 4 runs (10 atoms, spin-polarised): from 7 s (128 k-points, light settings) to 21 s (384 k-points) on 16 vCPUs (AMD EPYC), summing to 48 s.", "Our DFT code, r²SCAN relaxation, 2 runs (spin-polarised, 6 steps): 10 s (5 atoms, 432 k-points) and 18 s (10 atoms, 175 k-points) on 16 vCPUs (AMD EPYC).", "Our DFT code, r²SCAN single point with band energies (10 atoms, 384 k-points, bands at 294 k-points, spin-polarised): 46 s on 16 vCPUs (AMD EPYC).", "Our DFT code, r²SCAN single point with density of states (10 atoms, 100 k-points, 800-point k-mesh for the density of states, spin-polarised): 20 s on 16 vCPUs (AMD EPYC).", "Our DFT code, r²SCAN+SOC single point with density of states (10 atoms, 100 k-points, 800-point k-mesh for the density of states): 89 s on 16 vCPUs (AMD EPYC).", "Together these used 68 vCPU-minutes."]}}